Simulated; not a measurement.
{"formula": "AlSiTe", "space_group": "R-3m", "property": "large polarons", "method": {"name": "r²SCAN+rVV10, by Fröhlich's model and Feynman's solution of it, from the band masses, the Born charges and the vibrations at Γ, with the response to a field in r²SCAN", "program": "dft", "known_error": "In our tests on six simple semiconductors and halides, the electrons' coupling lay within 20% of the value that follows from measurements in five (listed by Devreese, arXiv:cond-mat/0004497) and was half of it in CuCl (whose measured phonon we took from memory), and holes, edges of d or f bands and compounds of Pb, Bi or Po weren't tested."}, "notes": ["Spin–orbit coupling is left out. Where an edge is made of the levels of Te, other than s levels, it can change that carrier's mass severalfold, and the other values change with the mass.", "Masses are in electron masses, at the polar phonons' energy from each band edge, and α is the Fröhlich coupling. The model leaves out short-range forces, which can trap a carrier whatever its α.", "Here k is in the reciprocal vectors of the cell that is given.", "The remaining notes are on the crystal's structure and ground state.", "Without spin–orbit coupling, a narrow gap in r²SCAN+rVV10 of a compound of Sb, Te, Hg or Tl can be too wide as well as too narrow."], "caution": "Some of these results are doubtful; see the notes after them.", "values": {"electron_frohlich_coupling": 0.246, "electron_polaron_binding_meV": 9.2, "electron_polaron_mass_m_e": 0.74, "hole_frohlich_coupling": 0.205, "hole_polaron_binding_meV": 7.6, "hole_polaron_mass_m_e": 0.38, "mean_longitudinal_polar_phonon_meV": 37}, "structure": {"cell": {"a": 3.993, "c": 35.346}, "sites": [["Al", "6c", 0, 0, 0.2458], ["Si", "6c", 0, 0, 0.177], ["Te", "6c", 0, 0, 0.3842]], "relaxed_in": "r²SCAN+rVV10", "starting_structure": "a calculated one, made by putting other elements into a structure from the Materials Project or the Crystallography Open Database and relaxing it with the learned potential PET-OMat"}, "ground_state": {"method": "r²SCAN+rVV10", "program": "dft", "energy_above_hull_meV_per_atom": 0, "magnetic_order": "none"}, "notes_on_the_results": {"notes": ["ε∞ is 8.20 and ε₀ is 9.37, and 1/ε∞ − 1/ε₀, as a mean over directions, is 0.0145. The longitudinal polar modes that screen most lie at about 36 meV.", "Electrons, at a point near k = (0, 0.48, 1.3): the conductivity mass is 0.71, and α uses ⟨√m⟩² = 0.79. Summed over the polar modes, α is 0.25, and with a mean phonon of 37 meV the length √(ħ/2mω) is 11.4 Å. The polaron is bound by 9.2 meV, and its mass is 0.74. By direction and band, the masses run from about 0.52 to 2.1 or more, so one mass stands for them only roughly.", "Holes, at the zone-boundary point k = (0, 0, 1.5): the conductivity mass is 0.36, and α uses ⟨√m⟩² = 0.49. Summed over the polar modes, α is 0.20, and with a mean phonon of 37 meV the length √(ħ/2mω) is 14.5 Å. The polaron is bound by 7.6 meV, and its mass is 0.38. With the band's anisotropy, the coupling is taken to add to the polaron's mass as α = 0.27 would in a round band. By direction and band, the masses run from about 0.14 to 1.2 or more, so one mass stands for them only roughly.", "With so narrow a calculated gap, ε∞ and a light band's mass can be far off, and the polarons' values with them."]}, "run_times": {"this_property": ["r²SCAN+rVV10 finite-difference Γ-point phonons with their ground state (6 atoms, 98 k-points): 16 s on 16 vCPUs (AMD EPYC).", "r²SCAN DFPT permittivity and Born charges with their ground state (6 atoms, 98 k-points, 392-point k-mesh for the density and further k-points of its own for the field's response): 31 s on 4 vCPUs (Intel Xeon 6975P-C).", "r²SCAN+rVV10 single point with band energies, 2 runs (6 atoms, 100 k-points): 5 s (bands at 56 k-points) and 29 s (bands at 197 k-points) on 4 vCPUs (Intel Xeon).", "Together these used 8.6 vCPU-minutes."]}}